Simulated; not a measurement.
{"material": "amorphous SiO₂/largely crystalline HfO₂ with an oxide layer of 75% La and 25% Nb", "family": "dipole layers between amorphous silica and largely crystalline hafnia", "design": {"dopant": "Nb", "codopant": "La", "share": 75}, "added_cations_1e14_per_cm2": {"La": 5.44, "Nb": 1.81}, "method": "Learned potentials made this structure. NEP89 quenched the two films, and PET-MAD relaxed them, and then, with every mass set to 25 u, melted the middle of the stack at 5000 K, held it at 3200 K for 4.5 ps, cooled it to 1400 K in 9 ps and then to 100 K, and relaxed it. r²SCAN at 500 eV (PAW, Γ point, dipole correction) then relaxed it for up to 12 steps, towards 0.12 eV/Å. Atoms tagged 0 stayed where the potentials put them, and those tagged 2 moved as one body. The undoped stacks' and crystalline oxides' values were calculated beforehand in the DFT code, with the same PAW files. A threshold shift is the vacuum step of a blank, which is the same stack with a layer of HfO₂, less this stack's.", "check_against_measurements": "This method missed its check: for six elements, differences between mean shifts were 0.32 V off, where 0.25 was allowed and predicting no change gives 0.44. That supports a large change's direction, and not its size. The other quantities are unchecked. No measured shift was compared for Nb.", "limits": "There is no silicon channel, gate metal or fixed charge, and the layer was put at the interface by hand. The potentials have no explicit long-range electrostatics. PET-MAD's energies favour large dipoles more than r²SCAN's do, so it probably exaggerates differences between layers. The slab's free faces can set its gap. The melt's height is fixed by an assumed volume for each oxide, which the added thickness mostly repeats.", "note": "This is one small glass. Its step scatters from glass to glass by 0.6 to 1.2 V, depending on the layer, so only the mean of many is a prediction. A state's shares are as the DFT code divides it among the atoms, and another division would give other shares.", "zero_of_the_shifts": "The blank only adds HfO₂ to HfO₂, which should shift nothing, yet its vacuum step lies 0.26 ± 0.05 V from that of the stack with no layer, for an unknown cause. So the zero of these shifts is unsure by about that much, and those from the blank were mostly more negative than the measured ones.", "threshold_shift_of_all_cells_V": {"mean": -0.548, "standard_error": 0.065, "cells": 128, "mean_from_the_stack_with_no_layer": -0.283}, "r2SCAN": {"vacuum_step_hafnia_less_silica_eV": -1.523, "slab_gap_eV": 3.65, "highest_filled_state_shares": {"O": 0.93, "Si": 0.03, "Hf": 0.0, "Nb": 0.0, "La": 0.03}, "lowest_empty_state_shares": {"O": 0.35, "Si": 0.02, "Hf": 0.01, "Nb": 0.53, "La": 0.09}, "threshold_shift_V": 0.128, "largest_force_left_eV_per_angstrom": 0.082, "dopants": {"La": {"effective_coordination_number": 4.82, "oxygen_bond_angstrom": 2.387, "share_of_its_oxygens_on_Si": 0.64, "share_of_its_oxygens_on_Hf": 0.32}, "Nb": {"effective_coordination_number": 4.13, "oxygen_bond_angstrom": 1.867, "share_of_its_oxygens_on_Si": 0.67, "share_of_its_oxygens_on_Hf": 0.11}}, "Si_O_Si_bridges": 39, "oxygens_on_one_Si": 18, "O_O_bonds": 0}, "structure_from_the_learned_potentials": {"cell_angstrom": [10.5, 10.5, 30.0], "elements": "O O Si O Si O O O O O Si Si O O O O O O O Si O O Si O O O O O Si O O O O Si O Si O Si O O Si O O O Si O O O Si O Si Si Si Si Si O O O O O O O O O Si Si Si Si O Si O Si O O O Hf O O O O O O O Hf Hf O O O O O Hf Hf O O O O O O Hf Hf O O Hf O Hf O O Hf Hf O Hf Hf O O Hf O Hf O O Hf O O O O O O Hf O Hf O O Hf O O O Hf O Hf Hf O O Hf Hf O Nb La O La O La La Nb O O La La O O O O O O O O O O", "tags": "1110110010000111110001001100101010111010100110110100000000110000011111112122121211122221112122111121111112211221122212222121222211221112112221121111111111111111111111", "positions_angstrom": [[1.212, 5.48, 15.007], [10.161, 4.317, 9.627], [2.275, 0.509, 9.687], [2.556, 7.418, 8.919], [2.855, 4.032, 11.084], [6.845, 6.565, 14.703], [2.048, 0.667, 8.092], [3.734, 3.728, 6.158], [1.723, 9.53, 9.991], [0.396, 8.59, 7.874], [4.088, 7.032, 8.569], [5.14, 9.681, 7.04], [4.251, 5.845, 7.481], [3.997, 3.058, 10.462], [4.638, 1.601, 12.594], [7.209, 9.353, 15.509], [0.237, 7.542, 10.358], [0.275, 6.819, 12.904], [7.866, 5.01, 7.769], [4.957, 4.532, 6.843], [5.914, 10.472, 8.241], [8.244, 0.068, 9.489], [1.022, 4.642, 8.732], [4.654, 8.32, 7.779], [6.288, 1.622, 10.53], [6.628, 9.068, 10.587], [7.579, 8.41, 8.07], [7.849, 2.363, 8.509], [0.488, 1.332, 15.675], [9.134, 9.117, 5.998], [7.655, 3.399, 16.377], [1.551, 3.405, 7.82], [7.441, 4.305, 10.098], [1.189, 8.236, 9.222], [8.057, 0.119, 12.569], [10.287, 8.017, 11.874], [3.757, 5.108, 11.952], [7.139, 3.821, 8.589], [1.942, 3.378, 12.249], [9.204, 5.132, 5.626], [10.443, 6.206, 14.362], [6.347, 9.361, 5.964], [3.873, 10.435, 6.366], [2.143, 4.871, 9.875], [7.469, 9.191, 12.035], [7.524, 7.031, 5.883], [6.228, 5.914, 12.093], [1.355, 1.523, 10.492], [2.306, 0.413, 6.508], [3.839, 0.542, 10.177], [7.704, 5.474, 6.221], [7.001, 9.549, 9.064], [0.225, 5.644, 6.014], [2.143, 3.384, 6.278], [7.676, 8.526, 6.445], [5.615, 3.677, 8.06], [6.231, 4.824, 5.814], [2.024, 1.841, 5.775], [4.837, 6.628, 9.944], [8.893, 2.33, 10.888], [0.423, 7.21, 5.558], [0.58, 5.734, 7.608], [1.295, 9.807, 5.843], [1.266, 4.502, 5.449], [0.193, 8.676, 6.283], [4.745, 6.389, 11.555], [8.953, 3.997, 10.646], [7.782, 1.55, 9.918], [8.933, 4.715, 12.073], [6.408, 8.159, 14.697], [7.171, 0.832, 17.082], [4.708, 1.671, 10.981], [9.188, 6.896, 22.716], [6.773, 3.674, 13.835], [7.438, 9.649, 24.489], [5.691, 8.36, 24.11], [5.118, 3.0, 18.816], [2.192, 4.376, 22.526], [0.612, 8.256, 20.503], [3.942, 1.966, 24.548], [3.939, 8.339, 20.295], [9.11, 5.489, 18.79], [7.364, 2.998, 20.343], [9.194, 3.117, 24.114], [0.44, 0.532, 23.015], [5.696, 4.368, 22.529], [0.444, 1.966, 24.543], [4.122, 4.603, 15.213], [9.359, 0.272, 18.92], [7.581, 0.273, 20.801], [9.189, 8.361, 24.108], [9.262, 9.422, 20.429], [3.935, 9.65, 24.484], [7.439, 7.208, 24.536], [2.45, 2.624, 19.312], [9.704, 2.055, 14.939], [3.903, 5.063, 20.779], [7.46, 5.527, 20.869], [7.44, 5.777, 23.01], [5.828, 9.763, 17.053], [2.136, 8.582, 15.159], [10.467, 10.35, 16.115], [5.664, 9.328, 20.44], [0.361, 3.028, 20.626], [2.295, 9.429, 20.458], [3.937, 7.21, 24.536], [3.94, 4.406, 24.482], [2.038, 4.31, 20.326], [7.657, 1.396, 19.01], [0.436, 9.651, 24.48], [3.938, 5.779, 23.01], [7.482, 6.927, 19.271], [1.26, 7.916, 17.793], [7.444, 1.964, 24.551], [3.941, 0.532, 23.022], [0.442, 4.407, 24.477], [0.557, 1.573, 19.186], [5.694, 9.619, 22.531], [2.191, 6.899, 22.712], [5.694, 3.114, 24.116], [2.193, 1.646, 22.728], [6.205, 8.357, 18.488], [5.69, 6.892, 22.719], [0.338, 5.572, 20.896], [2.188, 9.622, 22.526], [9.192, 4.371, 22.526], [2.193, 3.118, 24.112], [5.693, 1.643, 22.734], [3.919, 1.288, 18.822], [5.752, 0.29, 19.045], [9.191, 1.647, 22.73], [7.442, 0.529, 23.023], [9.273, 2.77, 18.72], [9.139, 8.024, 18.863], [5.03, 8.233, 15.591], [2.189, 8.362, 24.105], [0.458, 0.294, 20.89], [5.73, 4.315, 20.286], [0.439, 5.781, 23.004], [7.445, 4.405, 24.484], [9.184, 9.622, 22.529], [9.126, 4.101, 20.378], [0.293, 6.755, 19.166], [0.44, 7.211, 24.532], [7.49, 5.212, 13.318], [7.558, 1.327, 14.764], [8.647, 8.041, 11.931], [9.746, 4.047, 16.658], [1.505, 5.239, 18.654], [5.742, 4.383, 16.728], [0.18, 1.124, 12.312], [0.71, 8.623, 16.184], [9.988, 7.452, 15.382], [0.343, 9.415, 12.402], [3.323, 6.69, 14.4], [3.322, 2.813, 13.988], [6.417, 8.662, 13.162], [3.929, 0.39, 20.829], [0.777, 2.128, 17.061], [2.117, 0.121, 18.838], [4.296, 0.578, 16.971], [9.147, 5.239, 14.528], [7.408, 8.225, 20.787], [1.614, 1.329, 14.537], [6.071, 5.545, 18.718], [4.096, 7.51, 12.47]]}, "structure_after_r2SCAN": {"cell_angstrom": [10.5, 10.5, 30.0], "elements": "O O Si O Si O O O O O Si Si O O O O O O O Si O O Si O O O O O Si O O O O Si O Si O Si O O Si O O O Si O O O Si O Si Si Si Si Si O O O O O O O O O Si Si Si Si O Si O Si O O O Hf O O O O O O O Hf Hf O O O O O Hf Hf O O O O O O Hf Hf O O Hf O Hf O O Hf Hf O Hf Hf O O Hf O Hf O O Hf O O O O O O Hf O Hf O O Hf O O O Hf O Hf Hf O O Hf Hf O Nb La O La O La La Nb O O La La O O O O O O O O O O", "tags": "1110110010000111110001001100101010111010100110110100000000110000011111112122121211122221112122111121111112211221122212222121222211221112112221121111111111111111111111", "positions_angstrom": [[0.961, 5.571, 15.062], [10.143, 4.323, 9.598], [2.296, 0.517, 9.68], [2.556, 7.418, 8.919], [2.894, 4.032, 11.147], [6.592, 6.569, 14.627], [2.048, 0.667, 8.092], [3.734, 3.728, 6.158], [1.722, 9.543, 9.987], [0.396, 8.59, 7.874], [4.088, 7.032, 8.569], [5.14, 9.681, 7.04], [4.251, 5.845, 7.481], [4.085, 3.078, 10.587], [4.769, 1.485, 12.632], [7.018, 9.35, 15.368], [0.227, 7.53, 10.339], [0.31, 6.896, 12.904], [7.866, 5.01, 7.769], [4.957, 4.532, 6.843], [5.914, 10.472, 8.241], [8.252, 0.062, 9.485], [1.022, 4.642, 8.732], [4.654, 8.32, 7.779], [6.305, 1.61, 10.52], [6.618, 9.028, 10.547], [7.579, 8.41, 8.07], [7.849, 2.363, 8.509], [0.297, 1.429, 15.439], [9.134, 9.117, 5.998], [7.532, 3.458, 16.22], [1.551, 3.405, 7.82], [7.425, 4.315, 10.097], [1.189, 8.236, 9.222], [8.032, 0.092, 12.458], [10.264, 8.039, 11.831], [3.718, 5.241, 11.902], [7.139, 3.821, 8.589], [2.067, 3.36, 12.361], [9.204, 5.132, 5.626], [10.299, 6.396, 14.354], [6.347, 9.361, 5.964], [3.873, 10.435, 6.366], [2.129, 4.801, 9.909], [7.452, 9.154, 11.977], [7.524, 7.031, 5.883], [6.205, 6.061, 11.974], [1.41, 1.594, 10.439], [2.306, 0.413, 6.508], [3.854, 0.556, 10.19], [7.704, 5.474, 6.221], [7.001, 9.549, 9.064], [0.225, 5.644, 6.014], [2.143, 3.384, 6.278], [7.676, 8.526, 6.445], [5.615, 3.677, 8.06], [6.231, 4.824, 5.814], [2.024, 1.841, 5.775], [4.874, 6.664, 9.903], [8.878, 2.356, 10.876], [0.423, 7.21, 5.558], [0.58, 5.734, 7.608], [1.295, 9.807, 5.843], [1.266, 4.502, 5.449], [0.193, 8.676, 6.283], [4.697, 6.504, 11.496], [8.945, 4.02, 10.619], [7.789, 1.543, 9.908], [8.946, 4.76, 12.036], [6.207, 8.178, 14.559], [6.894, 0.942, 16.705], [4.749, 1.647, 11.018], [8.901, 7.061, 22.319], [6.659, 3.787, 13.677], [7.151, 9.813, 24.092], [5.404, 8.524, 23.713], [4.864, 3.155, 18.458], [1.905, 4.541, 22.129], [0.279, 8.42, 20.213], [3.655, 2.131, 24.151], [3.656, 8.488, 19.94], [8.817, 5.655, 18.42], [7.089, 3.194, 19.93], [8.907, 3.282, 23.717], [0.153, 0.697, 22.618], [5.409, 4.532, 22.132], [0.157, 2.131, 24.146], [3.896, 4.589, 15.004], [9.07, 0.447, 18.549], [7.263, 0.463, 20.392], [8.902, 8.525, 23.711], [8.961, 9.598, 20.04], [3.648, 9.815, 24.087], [7.152, 7.373, 24.139], [2.193, 2.78, 19.008], [9.586, 2.154, 14.61], [3.612, 5.246, 20.39], [7.182, 5.707, 20.49], [7.153, 5.942, 22.613], [5.525, 9.905, 16.705], [2.015, 8.684, 15.014], [10.258, 10.488, 15.952], [5.367, 9.504, 20.052], [0.107, 3.207, 20.319], [1.998, 9.55, 20.032], [3.65, 7.375, 24.139], [3.653, 4.57, 24.085], [1.754, 4.477, 19.943], [7.382, 1.598, 18.589], [0.148, 9.816, 24.083], [3.651, 5.944, 22.613], [7.208, 7.107, 18.91], [1.222, 8.138, 17.737], [7.157, 2.129, 24.154], [3.654, 0.697, 22.625], [0.155, 4.572, 24.08], [0.304, 1.739, 18.887], [5.407, 9.783, 22.134], [1.904, 7.063, 22.315], [5.407, 3.279, 23.719], [1.906, 1.811, 22.331], [5.916, 8.53, 18.157], [5.403, 7.057, 22.322], [0.062, 5.753, 20.52], [1.9, 9.787, 22.129], [8.905, 4.536, 22.129], [1.906, 3.283, 23.715], [5.406, 1.808, 22.338], [3.648, 1.478, 18.412], [5.435, 0.448, 18.63], [8.904, 1.812, 22.333], [7.154, 0.694, 22.626], [9.074, 2.91, 18.431], [8.886, 8.191, 18.483], [4.783, 8.319, 15.351], [1.902, 8.527, 23.708], [0.192, 0.451, 20.506], [5.437, 4.497, 19.88], [0.152, 5.946, 22.607], [7.158, 4.569, 24.087], [8.897, 9.786, 22.132], [8.848, 4.265, 20.012], [0.006, 6.928, 18.839], [0.153, 7.376, 24.135], [7.421, 5.305, 13.156], [7.406, 1.407, 14.459], [8.625, 7.986, 11.934], [9.672, 4.198, 16.45], [1.105, 5.323, 18.254], [5.722, 4.68, 16.298], [0.18, 1.151, 12.21], [0.652, 8.831, 16.1], [9.893, 7.658, 15.347], [0.292, 9.447, 12.32], [3.054, 6.658, 14.165], [3.374, 2.53, 14.118], [6.349, 8.65, 13.035], [3.639, 0.537, 20.425], [0.626, 2.29, 16.77], [1.856, 0.285, 18.43], [4.035, 0.856, 16.503], [8.948, 5.509, 14.441], [7.139, 8.405, 20.418], [1.472, 1.258, 14.37], [5.783, 5.752, 18.358], [4.026, 7.632, 12.38]]}, "run_times": ["melt and quench of 2 cells with the learned potential PET-MAD, 64 runs (166 atoms): 2,450 to 6,468 s each on 4 vCPUs (AMD EPYC, Intel Xeon).", "r²SCAN relaxation, 128 runs (166 atoms): 124 to 1,191 s each on 16 vCPUs (AMD EPYC, Intel Xeon).", "HSE06 single point, 4 runs (166 atoms): 526 to 824 s each on 16 vCPUs (AMD EPYC, Intel Xeon)."]}